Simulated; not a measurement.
{"series": "Capture at the levels of Al_Si–B_Si in silicon", "what_changes": "the charge", "about": "These values are gathered from the members' own records, and the series may have further members that aren't given here. A pair of members is compared in the methods that have both. The methods disagree on it if two put it in opposite orders, each by more than any stated margin, and it's otherwise too close to tell if one is within that margin. Signs are counted likewise. A percentage is null where the mean size is within the margin. Agreement between methods doesn't show that they're right.", "quantities": [{"quantity": "the level above the valence band, in eV", "methods_and_checks": ["DFT, in supercells of 120 to 224 sites, with the screened hybrid HSE06, r²SCAN with 1/ε∞ of exact exchange (DD-r²SCAN), the middle-range hybrid HISS and plain r²SCAN. Each has its own band edges and its own curves, along the line between the two charges' minima. A small v is a vacancy. HSE06's levels passed their lab check, missing 55 measured ones, mostly in Si, Ge and GaN, by 0.13 eV on average (10% of the gap), while HISS's and r²SCAN's failed it. HSE06's differences within a host missed by 0.14 eV, nearly their own mean size, its only three in oxides were about 0.4 eV too shallow, and no gate oxide or silicon nitride was checked."], "members": [{"member": "(0/-1)", "note": "Its own record has further notes.", "HSE06": 0.08, "DD-r²SCAN": 0.08}, {"member": "(-1/-2)", "note": "Its own record has further notes.", "HSE06": 0.45, "DD-r²SCAN": 0.47, "HISS": 0.65}], "agreement": {"margin": 0.03, "all methods": {"on_each_member's_sign": {"disagree": 0}, "on_each_pair's_order": {"disagree": 0}}, "DD-r²SCAN against HSE06": {"on_each_member's_sign": {"disagree": 0}, "on_each_pair's_order": {"disagree": 0}, "mean_difference": 0.01, "mean_absolute_difference_as_percent_of_the_mean_size": 3.8, "mean_absolute_difference_in_changes_between_members_as_percent_of_their_mean_size": 5.4}}}, {"quantity": "the mean of the two charges' relaxation energies, in eV", "methods_and_checks": ["DFT, in supercells of 120 to 224 sites, with the screened hybrid HSE06, r²SCAN with 1/ε∞ of exact exchange (DD-r²SCAN), the middle-range hybrid HISS and plain r²SCAN. Each has its own band edges and its own curves, along the line between the two charges' minima. A small v is a vacancy. These missed their lab check: 20 in HSE06, mostly in GaN, were too large by 0.17 eV on average (53% of their mean), as an offset and not a factor, though changes within a host were good to 28%."], "members": [{"member": "(0/-1)", "note": "Its own record has further notes.", "HSE06": 0.08, "DD-r²SCAN": 0.03}, {"member": "(-1/-2)", "note": "Its own record has further notes. HSE06's and DD-r²SCAN's rest on an extended curve.", "HSE06": 0.14, "DD-r²SCAN": 0.13, "HISS": 0.22}], "agreement": {"margin": 0.03, "all methods": {"on_each_member's_sign": {"disagree": 0}, "on_each_pair's_order": {"disagree": 0}}, "DD-r²SCAN against HSE06": {"on_each_member's_sign": {"disagree": 0}, "on_each_pair's_order": {"disagree": 0}, "mean_difference": -0.03, "mean_absolute_difference_as_percent_of_the_mean_size": 27.3, "mean_absolute_difference_in_changes_between_members_as_percent_of_their_mean_size": 66.7}}}, {"quantity": "the classical barrier to capturing an electron, in eV, where the level is in the gap and the curves give one under 2.5", "methods_and_checks": ["DFT, in supercells of 120 to 224 sites, with the screened hybrid HSE06, r²SCAN with 1/ε∞ of exact exchange (DD-r²SCAN), the middle-range hybrid HISS and plain r²SCAN. Each has its own band edges and its own curves, along the line between the two charges' minima. A small v is a vacancy. These missed their lab check: half of 16 in HSE06 were 0.12 to 2.3 eV where the measured activation energy is under 0.09, so a high one doesn't show that the real capture is slow."], "members": [{"member": "(0/-1)", "note": "Its own record has further notes. HSE06's and DD-r²SCAN's rest on an extended curve."}, {"member": "(-1/-2)", "note": "Its own record has further notes."}]}]}